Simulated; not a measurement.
{"formula": "MgInAs", "space_group": "R-3m", "property": "orbital make-up of the electronic states", "method": {"name": "r²SCAN+rVV10, with Löwdin's projections of the states", "program": "our DFT code", "known_error": "In our tests on 61 crystals, our DFT code and VASP agreed within 0.05 eV on a centre and 1 point on a share nine times in ten, but another choice of orbitals often changes a share by 10 to 60% of itself, and typically moves a centre by 0.1 eV, or by 0.3 for an early metal's d and 0.7 for a metal's p."}, "notes": ["Our DFT code projects the states on free atoms' orbitals, made orthogonal by Löwdin's method, and our own script averages over energy, so counts and shares are approximate.", "A shell's centre is the mean energy of the middle 80% of its filled states, over all its element's atoms, and its marks are the means around their 10% and 90% points. Its count includes its share of the bonds, so a formally empty shell has one too.", "Energies are from the Fermi level, and states are counted down to −17 eV. A shell may have gaps between its marks, so its centre is a mean and needn't be a level. Weight in a distant band can pull a mark far out, and the centre too.", "Densities of states are of both spins, and are converged to about 5%, except beside narrow peaks and in dips. Those at the Fermi level are averaged over about 0.1 eV, so beside a steep edge they take in its tail.", "The rest of the states lies in shells that aren't named, such as most elements' outer s, or in no orbital, as between the atoms. Most metals' empty p shells aren't projected on, so their neighbours' counts and shares take in part of that weight.", "These states are calculated without spin–orbit coupling, which would split In 5p."], "values": {"filled_shells": {"In 5s": {"electrons_per_atom": 1.5, "centre_eV": -4.51, "lower_mark_eV": -7.3, "upper_mark_eV": -1.1}, "In 5p": {"electrons_per_atom": 1.4, "centre_eV": null, "lower_mark_eV": null, "upper_mark_eV": -1.3}, "As 4s": {"electrons_per_atom": 1.7, "centre_eV": -11.23, "lower_mark_eV": -11.8, "upper_mark_eV": -7.7}, "As 4p": {"electrons_per_atom": 4.5, "centre_eV": -3.05, "lower_mark_eV": -5.5, "upper_mark_eV": -1.4}}, "states_at_the_fermi_level_per_eV_per_atom": 0.17, "mean_states_per_eV_per_atom_in_ranges_from_the_fermi_level": {"−1.5 to 0 eV": 0.21, "−0.3 to 0 eV": 0.16, "0 to 0.3 eV": 0.18, "0 to 1.5 eV": 0.28}, "shares_at_the_fermi_level_percent": {"In 5p": 41, "As 4p": 28, "In 5s": 20, "As 4s": 2, "the rest": 9}, "states_at_the_fermi_level_per_eV_per_atom_of_its_element": {"In 5s": 0.099, "In 5p": 0.21, "As 4s": 0.011, "As 4p": 0.14}}, "structure": {"cell": {"a": 4.296, "c": 28.191}, "sites": [["Mg", "6c", 0, 0, 0.1324], ["In", "6c", 0, 0, 0.3726], ["As", "6c", 0, 0, 0.2299]], "relaxed_in": "r²SCAN+rVV10", "starting_structure": "a calculated one from the Alexandria database"}, "ground_state": {"method": "r²SCAN+rVV10", "program": "our DFT code", "energy_above_hull_meV_per_atom": 134, "magnetic_order": "none"}, "notes_on_the_results": {"notes": ["Part of In 5p lies far down, among the s bands, which pull its lower mark down to −10.6 eV, and can pull its centre too, which comes out at −4.19 eV, so neither is given as a value.", "Within 1.5 eV of the Fermi level the density of states, per eV and atom and averaged over about 0.1 eV, is highest (0.55) at the lower end of that range. Within 1.5 eV of the Fermi level it is lowest (0.082) at −0.45 eV."]}, "run_times": {"this_property": ["Our DFT code, r²SCAN+rVV10 single point with density of states (6 atoms, 10×10×10 k-mesh, 18×18×18 k-mesh for the density of states): 30 s on 16 vCPUs (Intel Xeon)."]}}